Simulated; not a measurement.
{"formula": "Li7SbAs4", "space_group": "C2/c", "property": "relaxed structure and formation energy", "method": {"name": "r²SCAN", "program": "dft", "known_error": "On compounds other than oxides and halides in our tests, it missed measured formation enthalpies by 0.06 eV per atom and volumes by 1.6% on average. Its competing phases and elements may have used any of our builds. Put on one zero, their energies agreed within 0.13 meV per atom in nine of ten, but about one magnetic run in fifty ended in another state."}, "notes": ["A learned potential took the relaxation's first steps, and DFT finished it. No distortion of lower symmetry was looked for, except any that an order of spins or orbitals brings, so the crystal may be unstable against one.", "The values with spin–orbit coupling rest on a further run, with no atom moved. All the others leave it out.", "The hull is built from a list of measured and predicted phases of these elements, in the same method. Most of those were relaxed by a learned potential and then loosely by DFT, which in a few left the potential's cell as it was.", "A label such as Li1 counts that element's sites, in the structure's order.", "Our list of phases has no other structure of this formula, so none was compared."], "caution": "Some of these results are doubtful; see the notes after them.", "values": {"formation_energy_eV_per_atom": -0.664, "energy_above_hull_meV_per_atom": 0, "cohesive_energy_eV_per_atom": 2.75, "band_gap_eV": 0.99, "gap_is_direct": false, "least_direct_gap_eV": 1.29, "density_g_per_cm3": 3.36, "volume_Å3_per_atom": 19.35, "magnetic_order": "none", "formation_energy_with_spin_orbit_eV_per_atom": -0.663, "band_gap_with_spin_orbit_eV": 0.91, "least_direct_gap_with_spin_orbit_eV": 1.25, "dimensions_of_bonding": 3, "is_polar": false, "nearest_neighbours_Å": {"Sb–As": 2.59, "Li–As": 2.61}, "neighbours": {"Li1": "4 As (2 at 2.68 and 2 at 2.69 Å), 4 Li at 2.96 Å and 2 Sb at 3.09 Å [LiAs₄ tetrahedron, angles 105 to 112°]", "Li2 and Li4": "4 As at 2.61 to 2.78 Å, 5 Li at 2.90 to 3.16 Å and 1 Sb at 3.12 to 3.19 Å [LiAs₄ tetrahedron, angles 103 to 113°]", "Li3": "4 As at 2.61 to 2.81 Å [LiAs₄ tetrahedron, angles 106 to 114°]", "Sb": "4 As at 2.59 Å and 6 Li (2 at 3.09, 2 at 3.12 and 2 at 3.19 Å) [SbAs₄ tetrahedron]", "As1 and As2": "1 Sb at 2.59 Å and 7 Li at 2.61 to 2.81 Å [AsSbLi₇ cube]"}, "lowest_mixture_of_other_formulas": [{"formula": "Li3As", "space_group": "P6_3/mmc", "share_of_atoms": 0.5, "formation_energy_eV_per_atom": -0.823, "structure_is_from": "the Materials Project"}, {"formula": "LiAs", "space_group": "P2_1/c", "share_of_atoms": 0.417, "formation_energy_eV_per_atom": -0.572, "structure_is_from": "the Materials Project"}, {"formula": "Sb", "share_of_atoms": 0.083}], "energy_above_that_mixture_meV_per_atom": -14}, "structure": {"cell": {"a": 13.671, "b": 6.175, "c": 12.292, "beta": 116.49}, "sites": [["Li", "4e", 0, 0.2406, 0.25], ["Li", "8f", -0.0001, 0.2493, 0.0092], ["Li", "8f", 0.2419, 0.2482, 0.364], ["Li", "8f", 0.245, 0.2497, 0.1155], ["Sb", "4e", 0, 0.7407, 0.25], ["As", "8f", 0.1233, 0.4971, 0.9333], ["As", "8f", 0.1255, 0.0222, 0.6909]], "relaxed_in": "r²SCAN", "before_relaxation": {"source": "a guess, made by putting other elements into another crystal's structure, and relaxing or resizing it with learned potentials", "space_group": "C2/c", "cell": {"a": 13.645, "b": 6.181, "c": 12.291, "beta": 116.49}, "sites": [["Li", "4e", 0, 0.2407, 0.25], ["Li", "8f", 0.0006, 0.2485, 0.0094], ["Li", "8f", 0.2412, 0.2525, 0.3626], ["Li", "8f", 0.2464, 0.2554, 0.1153], ["Sb", "4e", 0, 0.7416, 0.25], ["As", "8f", 0.1236, 0.4983, 0.934], ["As", "8f", 0.1257, 0.0198, 0.6905]]}}, "notes_on_the_results": {"notes": ["Through its 4 As, Li1 shares edges with 4 Li and 2 Sb, and corners with 16 Li (Li–As–Li 105 to 179°). Through their 4 As, Li2 and Li4 each share edges with 5 Li and 1 Sb, and corners with 14 Li (Li–As–Li 102 to 179°) and 2 Sb. Through its 4 As, Li3 shares edges with 6 Li, and corners with 12 Li (Li–As–Li 102 to 178°) and 4 Sb. Through its 4 As, Sb shares edges with 6 Li, and corners with 16 Li.", "The formation energy is relative to bcc Li, rhombohedral Sb and black As (not its usual form).", "The relaxed crystal is itself among the listed phases, one built by analogy with a form of Li₇VAs₄.", "No moments survive from a start with parallel spins.", "The band gap is indirect, from Γ to a point near k = (0, 0.48, 0). The least direct gap lies at a point near k = (0.5, 0.2, −0.17). Here k is in the reciprocal axes of the conventional cell.", "Without spin–orbit coupling, a narrow gap in r²SCAN of a compound of Sb, Te, Hg or Tl can be too wide as well as too narrow."]}, "run_times": {"relaxation_and_ground_state": ["The learned potential PET-MAD, first guess at the structure, which DFT may not use (24 atoms): 15 s on 4 vCPUs (AMD EPYC).", "r²SCAN single point, 2 runs (24 atoms): 12 s (98 k-points) and 31 s (25 k-points, spin-polarised) on 16 vCPUs (Intel Xeon).", "r²SCAN single point (24 atoms, 15 k-points): 17 s on 4 vCPUs (Intel Xeon).", "r²SCAN relaxation (24 atoms, 60 k-points, 5 steps): 20 s on 16 vCPUs (Intel Xeon).", "r²SCAN single point with band energies, 3 runs (24 atoms, 25 k-points): from 9 s (bands at 15 k-points) to 20 s (bands at 65 k-points) on 16 vCPUs (Intel Xeon), summing to 42 s.", "r²SCAN+SOC single point with band energies (24 atoms, 15 k-points, bands at 13 k-points): 15 s on 16 vCPUs (Intel Xeon).", "Together these used 34 vCPU-minutes."]}}